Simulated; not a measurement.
{"film": "amorphous InGaZnO₄ of low density (4.75 g/cm³)", "defect": "an added O₂ molecule", "series": "O₂ molecules in amorphous InGaZnO₄ of low density (4.75 g/cm³), from site to site", "method": "Plane-wave PAW DFT in our DFT code, at the one k-point (¼, ¼, ¼) and at the film's own fixed lattice. r²SCAN found the structures, with the middle of a smooth cutoff at 330 eV in the searches and then at 540 eV. HSE06, DD-PBE0 and HISS are single points at those structures, at 510 eV. DD-PBE0 has 1/ε∞ = 0.337 of exact exchange, by the film's calculated ε∞, and HISS is a double range-separated hybrid. An even number of electrons was relaxed without spin, and then tested for a lower magnetic state in r²SCAN, but not in the hybrids. \"HSE06, relaxed\" is no single point, but has each structure converged again in HSE06. At each charge DFT relaxed starting structures about the site. Where a first round of those gave a form of the wanted sort, with an even number of electrons, a learned potential proposed more. The lowest form of that sort was taken, which needn't be the lowest in the cell. Where hops were searched, it then settled, step by step, into any lower minimum that it reaches with its charge kept, either over less than 0.2 eV or, if that minimum is no hop away, by a way no higher than its lowest hop. The film wasn't annealed about it. The two added O stay bonded: as a molecule at 0, a superoxide at −1 and a peroxide at −2. Unlike other even forms, the molecule was relaxed with spin, as a triplet, and has to keep at least 1.4 of its spin of 2 on its own atoms. Two separate added O may lie lower, and so may the charge −4, as two oxide ions. The first starts lay within about 3.5 Å of the chosen O, and were followed wherever they relaxed to. No dispersion correction was added, which would lower a molecule's energy in the film. Its turning and rattling are treated as harmonic vibrations, which is crude in a wide void. A formation energy has the Fermi level at the same method's conduction edge, counts O from ½O₂ at rest, and has Kumagai and Oba's correction for a charge's images. A level (q/q′) is the Fermi level at which those charges' lowest forms tie. Unless they say otherwise, levels are counted from the same method's conduction edge in the perfect cell, with its atoms at rest, so a positive one is in the band. The valence edge is that cell's highest filled level, and a level under it means that the holes would rather be in the band. Two charges' forms may lie at different places, and what is calculated from both then includes the energy of that move. The edges are from a 2×2×2 mesh through Γ. Electrons that spread over more than a quarter of the atoms are the band's, and give no value. Atoms' charges and spins, lengths and harmonic wavenumbers are r²SCAN's, the last with all but the defect's own atoms held. A free energy adds the ideal gases, those atoms' modes and an O₂'s spin states, less the chosen O's three modes for each O of the film that those atoms include or replace, and no other change in the film's vibrations or edges. To see whether the glass itself had relaxed, each of r²SCAN's forms was undone and relaxed, which can miss a gain. A form one hop away wasn't, and may include one. It's the end of a hop that was recorded, and others may end lower. In, Ga and Zn count as bonded to O, F or N within 2.65, 2.35 and 2.5 Å, and to Cl within 0.35 more. Two anions are bonded within 2.1 Å, or 2.3 with Cl. A metal's count of O leaves out an added O₂. Its bond to O is broken or made if it passes that length by 0.15 Å on both sides. Coordinates are in Å from the middle of the defect's anions, or from the O that has most of a lone hole, as are a form's distances to the chosen site and to other forms. The film's change leaves out any atom that is added or taken out, with its bonds.", "film's_making": "The film is modelled by 8 cubic, periodic and stoichiometric cells of 168 atoms, with no surface and no hydrogen of their own. A learned potential cooled each from a melt, at 10 K/ps from 1,900 to 700 K, in a swollen box that it then released, which left it less dense, with wider voids. r²SCAN relaxed the cells to zero pressure, though a cube keeps a shear stress of about 1 GPa, and aged them: it put a vacancy (neutral, and +2) or a proton at each O, or a hydride beside each metal atom, relaxed, undid that and relaxed again, and kept any form that was over 0.04 eV lower with no O–O or metal–metal bond. A wider search can still find lower ones. A sputtered or ALD film isn't made so, and its structure may differ.", "known_errors": "At 30 sites of ten such defects in three compositions, r²SCAN's search was repeated with up to twice the starts and other random shakes. Of their 55 forms, 51 kept their energy within 0.05 eV. The other four differed by 0.3 to 0.5 eV (20 to 35% of r²SCAN's mean gap), two each way, so a search can miss a lower form. In cells four times as large, relaxed again in r²SCAN at the lower cutoff and with no new search, 55 formation energies moved by 0.13 eV, and 39 levels by 0.12 (root mean squares; both about 9% of that gap). Those of charged added O, of two holes and of two trapped electrons moved by up to 0.5. At the same structures, 16 r²SCAN levels differed in VASP by 0.04 eV, and 47 formation energies by 0.08 (root mean squares; 3 and 6% of that gap). From each method's conduction edge, 27 two-electron levels of added O, and of N, F or Cl in an O's place, lay on average 0.60 eV higher in r²SCAN than in the RPA with G₀W₀'s edge, and 0.42 higher in HSE06 (20 and 14% of G₀W₀'s gap). DD-PBE0's and HISS's differed from the RPA's by 2 and 4% of it (root mean squares).", "lab_check": "No energy or level of this defect in an amorphous film was compared with a measurement, so those and their trends with composition are unchecked. We found no sound measured energy of a peroxide of In, Ga or Zn. In crystals, the enthalpies of making Li₂O₂, SrO₂ and BaO₂ from their metals' oxides and O₂ were compared with measured ones, at 298 K and with r²SCAN's harmonic modes. HSE06's were too high by 0.29 eV for each added O (a root mean square; 49% of their size), which misses our bar of 0.2 eV, DD-PBE0's by 49%, HISS's by 41% and r²SCAN's by 27%. HSE06's changes between metals were off by 17% of the measured changes, within our bar of 50%. HSE06's gap of amorphous InGaZnO₄ is 21% under measured ones, and DD-PBE0's and HISS's are 8 to 9% over.", "cell": {"atoms": "In24 Ga24 Zn24 O96", "side_Å": 13.84, "film's_density_g/cm³": 4.75}, "site": "cell 6, site 136, an O that was chosen beside its cell's widest void", "cell's_gap_eV": {"r²SCAN": 1.45, "HSE06": 2.57, "DD-PBE0": 4.1, "HISS": 3.4, "HSE06, relaxed": 2.64}, "calculated_static_permittivity_in_the_correction": 8.0, "charges": [{"charge": "0", "starting_structures": "28", "it_is": "a triplet O₂ molecule", "bonds": ["O–O at 1.208 Å"], "its_anions": [{"atom": "O", "its_metals_(and_how_many_O_each_has)": "none", "Bader_charge_e": 0.06, "spin": 1.04}, {"atom": "O", "its_metals_(and_how_many_O_each_has)": "Zn at 2.49 Å (3 O)", "Bader_charge_e": -0.09, "spin": 0.89}], "from_the_chosen_site_Å": 5.05, "film's_change": {"furthest_move": "Zn by 0.07 Å"}, "atoms_within_3.5_Å_xyz": "O 0.54 0.23 0.14; O -0.54 -0.23 -0.14; Zn -1.13 -0.66 -2.52; O -0.51 2.58 1.66; O 0.70 -0.96 -2.89", "its_own_atoms'_wavenumbers_cm⁻¹": [1582, 152, 92, 56, 40, 28], "formation_energy_eV": {"r²SCAN": -0.2, "HSE06": -0.02, "DD-PBE0": -0.02, "HISS": -0.04}, "to_add_for_a_free_energy_eV": {"against": "0.2 bar of O₂", "100 °C": 0.49, "250 °C": 0.66}}, {"charge": "−1", "starting_structures": "15, of which 4 shared their charge with a band, or had another spin on the molecule", "it_is": "a superoxide ion", "bonds": ["O–O at 1.329 Å"], "its_anions": [{"atom": "O", "its_metals_(and_how_many_O_each_has)": "Zn at 1.96 Å (3 O)", "Bader_charge_e": -0.39, "spin": 0.44}, {"atom": "O", "its_metals_(and_how_many_O_each_has)": "Zn at 2.11 Å (4 O)", "Bader_charge_e": -0.35, "spin": 0.51}], "from_the_chosen_site_Å": 5.87, "film's_change": {"furthest_move": "Zn by 0.59 Å", "move_over_0.5_Å": "1 Zn"}, "atoms_within_3.5_Å_xyz": "O 0.59 -0.08 -0.29; O -0.59 0.08 0.29; Zn 0.42 -0.66 -2.16; Zn -0.81 1.93 1.28; O -0.91 2.66 -1.02; O 1.06 2.55 1.58; O -0.57 0.50 -3.24", "its_own_atoms'_wavenumbers_cm⁻¹": [1173, 411, 291, 147, 138, 95], "highest_filled_Kohn–Sham_level,_where_it's_over_the_valence_edge_and_lies_at_the_defect,_from_the_conduction_edge_eV": {"r²SCAN": -0.37, "HSE06": -1.6, "DD-PBE0": -3.2, "HISS": -2.6, "HSE06, relaxed": -1.51}, "formation_energy_eV": {"r²SCAN": -0.67, "HSE06": -0.72, "DD-PBE0": -1.32, "HISS": -1.09, "HSE06, relaxed": -0.75}, "of_which_the_images'_correction_in_r²SCAN_eV": 0.16, "to_add_for_a_free_energy_eV": {"against": "0.2 bar of O₂", "100 °C": 0.66}}, {"charge": "−2", "starting_structures": "40", "it_is": "a peroxide ion", "bonds": ["O–O at 1.492 Å"], "its_anions": [{"atom": "O", "its_metals_(and_how_many_O_each_has)": "Zn at 1.98 Å (3 O), In at 2.26 Å (5 O)", "Bader_charge_e": -0.72}, {"atom": "O", "its_metals_(and_how_many_O_each_has)": "Ga at 2.08 Å (4 O), In at 2.35 Å (4 O)", "Bader_charge_e": -0.69}], "from_the_chosen_site_Å": 5.77, "film's_change": {"furthest_move": "O by 0.79 Å", "move_over_0.5_Å": "2 O and 1 Zn"}, "its_own_atoms'_wavenumbers_cm⁻¹": [844, 433, 364, 302, 287, 225], "highest_filled_Kohn–Sham_level,_where_it's_over_the_valence_edge_and_lies_at_the_defect,_from_the_conduction_edge_eV": {"r²SCAN": -0.41, "HSE06": -1.54, "DD-PBE0": -3.12, "HISS": -2.5, "HSE06, relaxed": -1.38}, "formation_energy_eV": {"r²SCAN": -0.36, "HSE06": -0.38, "DD-PBE0": -1.58, "HISS": -1.11, "HSE06, relaxed": -0.44}, "of_which_the_images'_correction_in_r²SCAN_eV": 0.63, "to_add_for_a_free_energy_eV": {"against": "0.2 bar of O₂", "100 °C": 0.75}}], "between_the_charges'_forms_in_r²SCAN_Å": {"0 and −1": 1.6, "0 and −2": 3.3, "−1 and −2": 2.1}, "levels_from_the_conduction_edge_eV": {"(0/−2)": {"r²SCAN": -0.08, "HSE06": -0.18, "DD-PBE0": -0.78, "HISS": -0.54}, "(0/−1)": {"r²SCAN": -0.47, "HSE06": -0.7, "DD-PBE0": -1.3, "HISS": -1.05}, "(−1/−2)": {"r²SCAN": 0.31, "HSE06": 0.35, "DD-PBE0": -0.26, "HISS": -0.02, "HSE06, relaxed": 0.31}}, "correlation_energy_U,_the_second_electron's_level_less_the_first's_eV": {"r²SCAN": 0.77, "HSE06": 1.05, "DD-PBE0": 1.03, "HISS": 1.03}, "stablest_of_these_charges_at_the_conduction_edge,_before_any_hop": {"r²SCAN": "−1", "HSE06": "−1", "DD-PBE0": "−2", "HISS": "−2"}, "those_methods_agree_on_it": false, "notes": ["At charge 0, relaxing in HSE06 led to another structure, with a move of 0.9 Å, so that has no value."], "note_on_the_runs": "A run of rough relaxations has up to four, with the time of all and the steps of the longest.", "run_times": ["rough r²SCAN relaxations of a search, in our DFT code, 8 runs (168 to 170 atoms): 63 to 4,519 s each on 8 vCPUs (AMD EPYC, Intel Xeon).", "rough r²SCAN relaxations of a search, in our DFT code, 30 runs (168 to 170 atoms): 79 to 2,627 s each on 4 vCPUs (AMD EPYC, AMD EPYC 9755, Intel Xeon).", "relaxations with a learned potential, and not DFT, 2 runs (170 atoms): 5 to 6 s each on one shared H100.", "r²SCAN relaxation and single point, in our DFT code, 2 runs (170 atoms): 1,229 to 1,371 s each on 16 vCPUs (Intel Xeon, Intel Xeon 6975P-C).", "single points in HSE06, DD-PBE0, HISS, with the search for lower states, in our DFT code, 5 runs (170 atoms): 43 to 187 s each on one H100.", "HSE06 relaxation and single point, in our DFT code, 6 runs (168 to 170 atoms): 25 to 104 s each on one H100.", "r²SCAN force constants by finite differences, in our DFT code, 6 runs (168 to 170 atoms): 599 to 2,184 s each on 8 vCPUs (AMD EPYC, Intel Xeon).", "r²SCAN relaxation and single point, in our DFT code, 4 runs (168 to 170 atoms): 196 to 804 s each on 8 vCPUs (AMD EPYC, AMD EPYC 9755, Intel Xeon).", "the molecule O₂ in each method, in our DFT code (2 atoms): 75 s on one H200.", "single points in HSE06, DD-PBE0, HISS, with the search for lower states, in our DFT code (168 atoms): 61 s on one H200.", "single points in r²SCAN, HSE06, DD-PBE0, HISS, with the search for lower states, in our DFT code (168 atoms): 139 s on one H200.", "single points in HSE06, with the search for lower states, in our DFT code (168 atoms): 41 s on one H200."]}